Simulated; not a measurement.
{"formula": "Gd10C4Cl17", "space_group": "P-1", "property": "orbital make-up of the electronic states", "method": {"name": "r²SCAN+rVV10, with Löwdin's projections of the states", "program": "our DFT code", "known_error": "In our tests on 61 crystals, our DFT code and VASP agreed within 0.05 eV on a centre and 1 point on a share nine times in ten, but another choice of orbitals often changes a share by 10 to 60% of itself, and typically moves a centre by 0.1 eV, or by 0.3 for an early metal's d and 0.7 for a metal's p."}, "notes": ["Our DFT code projects the states on free atoms' orbitals, made orthogonal by Löwdin's method, and our own script averages over energy, so counts and shares are approximate.", "A shell's centre is the mean energy of the middle 80% of its filled states, over all its element's atoms, and its marks are the means around their 10% and 90% points. Its count includes its share of the bonds, so a formally empty shell has one too.", "r²SCAN puts Gd's filled 4f states about 3 eV too high, and its empty ones too low.", "Energies are from the valence-band top, and states are counted down to −12 eV, or −17 for Gd 5d, C 2p and Cl 3p. A shell may have gaps between its marks, so its centre is a mean and needn't be a level. Weight in a distant band can pull a mark far out, and the centre too.", "The shares of the highest filled and the lowest empty state are means over any states that are degenerate with them. Those within 0.3 eV can differ, since a flatter band nearby can outweigh that state.", "The rest of the states lies in shells that aren't named, such as most elements' outer s, or in no orbital, as between the atoms. Most metals' empty p shells aren't projected on, so their neighbours' counts and shares take in part of that weight.", "The d shell of Gd is wide enough to take in part of the neighbours' states, so its weight in the filled states can be too high.", "These states are calculated without spin–orbit coupling, which would split Gd 4f.", "The remaining notes are on the crystal's structure and ground state.", "r²SCAN+rVV10 can choose the wrong magnetic order, or give one to a crystal that really has none."], "caution": "The crystal's structure or ground state is in some doubt; see the notes after the results.", "values": {"filled_shells": {"Gd 5d": {"electrons_per_atom": 1.7, "centre_eV": null, "lower_mark_eV": null, "upper_mark_eV": -0.4}, "Gd 4f": {"electrons_per_atom": 7.1, "centre_eV": -5.34, "lower_mark_eV": -5.6, "upper_mark_eV": -4.9}, "C 2p": {"electrons_per_atom": 3.2, "centre_eV": -3.53, "lower_mark_eV": null, "upper_mark_eV": -0.6}, "Cl 3p": {"electrons_per_atom": 5.4, "centre_eV": -4.84, "lower_mark_eV": -6.1, "upper_mark_eV": -3.7}}, "shares_within_0.3_eV_of_the_valence_band_top_percent": {"Gd 5d": 72, "C 2p": 16, "Cl 3p": 5, "Gd 4f": 4, "the rest": 3}, "shares_within_0.3_eV_of_the_conduction_band_bottom_percent": {"Gd 5d": 76, "Gd 4f": 14, "Cl 3p": 4, "C 2p": 1, "the rest": 4}, "shares_of_the_highest_filled_state_percent": {"Gd 5d": 84, "C 2p": 6, "Cl 3p": 5, "Gd 4f": 2, "the rest": 3}, "shares_of_the_lowest_empty_state_percent": {"Gd 5d": 80, "Gd 4f": 11, "Cl 3p": 4, "C 2p": 1, "the rest": 4}}, "structure": {"cell": {"a": 8.486, "b": 9.148, "c": 11.427, "alpha": 104.58, "beta": 96.06, "gamma": 111.36}, "sites": [["Gd", "2i", 0.0758, 0.9195, 0.7667], ["Gd", "2i", 0.2008, 0.5895, 0.8062], ["Gd", "2i", 0.3485, 0.0144, 0.0616], ["Gd", "2i", 0.4063, 0.8667, 0.6343], ["Gd", "2i", 0.4938, 0.2866, 0.8419], ["C", "2i", 0.3237, 0.859, 0.8357], ["C", "2i", 0.3946, 0.029, 0.842], ["Cl", "1a", 0, 0, 0], ["Cl", "2i", 0.1079, 0.4048, 0.2535], ["Cl", "2i", 0.0971, 0.8458, 0.5318], ["Cl", "2i", 0.159, 0.2542, 0.7859], ["Cl", "2i", 0.1821, 0.677, 0.0573], ["Cl", "2i", 0.261, 0.0873, 0.2922], ["Cl", "2i", 0.2975, 0.5366, 0.5905], ["Cl", "2i", 0.4524, 0.367, 0.0904], ["Cl", "2i", 0.4658, 0.8117, 0.3907]], "relaxed_in": "r²SCAN+rVV10", "starting_structure": "a calculated one from the Open Quantum Materials Database"}, "ground_state": {"method": "r²SCAN+rVV10", "program": "our DFT code", "energy_above_hull_meV_per_atom": 0, "magnetic_order": "antiferromagnetic"}, "notes_on_the_results": {"notes": ["Part of Gd 5d lies far down, among the s bands, which pull its lower mark down to −10.1 eV, and can pull its centre too, which comes out at −4.02 eV, so neither is given as a value.", "Part of C 2p lies far down, among the s bands, which pull its lower mark down to −8.3 eV, so that isn't given as a value.", "The remaining notes are on the crystal's structure and ground state.", "In rougher runs, whose k-points may differ, another magnetic order lies only 2.4 meV per Gd above the one that is given, and has a gap in r²SCAN+rVV10 that is about 0.3 eV narrower.", "At its size, the gap in r²SCAN+rVV10 is typically 20 to 40% too narrow, by our tests, and can be under half the real one."]}, "run_times": {"this_property": ["Our DFT code, r²SCAN+rVV10 single point with density of states (62 atoms, 3×3×3 k-mesh, 140-point k-mesh for the density of states, spin-polarised): 38 min on 16 vCPUs (AMD EPYC)."]}}